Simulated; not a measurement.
{"series": "The resistivity of foreign atoms on the Si site of ScSi", "what_changes": "the foreign element", "about": "These values are gathered from the members' own records, and the series may have further members that aren't given here. A pair of members is compared in the methods that have both. The methods disagree on it if two put it in opposite orders, each by more than any stated margin, and it's otherwise too close to tell if one is within that margin. Signs are counted likewise. A percentage is null where the mean size is within the margin. Agreement between methods doesn't show that they're right.", "quantities": [{"quantity": "the added resistivity in the dilute limit, in µΩ·cm per at.%, as a mean over directions", "methods_and_checks": ["The cold residual resistivity of a lone relaxed defect, by plane-wave PAW DFT, with no spin–orbit coupling. This method passed its lab check on elemental metals. The main method differed from the measured residual resistivities of 67 solutes and vacancies, in 12 elemental metals, by 30% on average, where our limit for passing is 35%. The 6 vacancies were off by a factor of 1.6 on average (5 too high), and the 12 solutes in cobalt by a factor of 1.6 on average (11 too low). The worst was a magnetic solute, too low by a factor of 4.9 in r²SCAN, but within a quarter in three other functionals. The main method differed from 6 less certain values, among them Ru's only two, by a factor of 2.3 on average. We found no measurement for Rh, Ir or a compound."], "members": [{"member": "C", "r²SCAN": 10.8, "PBEsol": 9.47, "RPBE": 10.2, "LAK": 10.7}, {"member": "N bound to a vacancy on the Si site", "r²SCAN": 57.1, "PBEsol": 55.4, "RPBE": 56.7, "LAK": 55.6}, {"member": "O bound to a vacancy on the Si site", "note": "Another form lies within 0.04 eV, and may be the real one.", "r²SCAN": 49.5, "PBEsol": 47.0, "RPBE": 48.8, "LAK": 48.4}, {"member": "Cl bound to a vacancy on the Si site", "r²SCAN": 35.6, "PBEsol": 33.9, "RPBE": 34.1, "LAK": 35.1}], "agreement": {"margin": 0.1, "all methods": {"on_each_member's_sign": {"agree": 4, "disagree": 0}, "on_each_pair's_order": {"agree": 6, "disagree": 0}}, "PBEsol against r²SCAN": {"on_each_member's_sign": {"agree": 4, "disagree": 0}, "on_each_pair's_order": {"agree": 6, "disagree": 0}, "mean_difference": -1.81, "mean_absolute_difference_as_percent_of_the_mean_size": 4.7, "mean_absolute_difference_in_changes_between_members_as_percent_of_their_mean_size": 2.3}, "RPBE against r²SCAN": {"on_each_member's_sign": {"agree": 4, "disagree": 0}, "on_each_pair's_order": {"agree": 6, "disagree": 0}, "mean_difference": -0.8, "mean_absolute_difference_as_percent_of_the_mean_size": 2.1, "mean_absolute_difference_in_changes_between_members_as_percent_of_their_mean_size": 2.2}, "LAK against r²SCAN": {"on_each_member's_sign": {"agree": 4, "disagree": 0}, "on_each_pair's_order": {"agree": 6, "disagree": 0}, "mean_difference": -0.8, "mean_absolute_difference_as_percent_of_the_mean_size": 2.1, "mean_absolute_difference_in_changes_between_members_as_percent_of_their_mean_size": 3.1}}}]}